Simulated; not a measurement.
{"formula": "AgMnV2O7", "space_group": "C2", "property": "lattice thermal conductivity", "of": {"temperature_K": 300}, "method": {"name": "the phonons' Boltzmann equation with three-phonon, four-phonon and isotope scattering but none by spins, and wave-like tunnelling between branches, on forces from r²SCAN+U", "program": "The DFT code, phono3py 4.13 and FourPhonon 1.3, with our own scripts for the force constants", "known_error": "In our test of r²SCAN near 300 K on 7 crystals with such strongly damped phonons, it was typically a factor of 1.4 from the measured value, and mostly too low. None of those was a metal or a magnet, or held hydrogen."}, "notes": ["The crystal is taken as perfectly ordered, and any mixing of its elements on one kind of site, as in a solid solution, would usually lower the conductivity, and greatly if their masses differ widely.", "The conductivity is a mean over directions, for the perfect lattice as it is at 0 K, whether or not that survives to this temperature.", "The force constants were fitted to the forces in 142 randomly displaced supercells, with Born charges found by perturbation theory with PBEsol+U, on the crystal as relaxed in that, with a U of 3.9 eV on Mn and 2.4 eV on V.", "The forces are those of the ferromagnetic state that was calculated, at 0 K. Heat that the spins carry is left out, and so is their scattering of phonons. That scattering would lower the lattice's part, above all where the spins are disordered. In our test at 300 K, MnF₂, MnO and MnTe, and NiO and Fe₂O₃ with a U, came out at 0.7 to 1.4 times their measured conductivities, but Cr₂O₃ at 3.4 times.", "The strongest bonds set the cubic forces' share, which says little of a loosely held atom.", "The carriers' medians are weighted by the heat that each mode carries, and that of the free path needn't be the product of the other two. These medians follow whichever modes still carry the heat, so more scattering can raise them.", "Branches are counted from the lowest at each wavevector.", "The phonons' mesh has 770 wavevectors, and a listed mode's share of the heat is that of all its equivalent wavevectors together. The modes nearest Γ also stand for the longer waves that the mesh misses, so their shares, and those of the lowest frequencies, depend on the mesh. The four-phonon rates are sampled at random, so the lifetime and share of a mode that is scattered mostly that way can be far off.", "Tunnelling between branches is in the conductivity, and is left out of the shares of the heat and of the medians.", "The heat capacity and the diffusivity too are the vibrations' alone.", "Wavevectors q are in the reciprocal axes of the conventional cell.", "The remaining notes are on the crystal's structure and ground state.", "In our tests on oxides, the gap in r²SCAN with a U missed measured ones by 0.5 eV on average, and was about as often too wide as too narrow.", "r²SCAN+U can choose the wrong magnetic order, or give one to a crystal that really has none."], "caution": "Some of these results are doubtful; see the notes after them.", "structure": {"cell": {"a": 7.399, "b": 8.299, "c": 4.862, "beta": 106.3}, "sites": [["Ag", "2a", 0, 0, 0], ["Mn", "2a", 0, 0.3985, 0], ["V", "4c", 0.2032, 0.7388, 0.4173], ["O", "2b", 0, 0.8189, 0.5], ["O", "4c", 0.1216, 0.2264, 0.2638], ["O", "4c", 0.1472, 0.5561, 0.257], ["O", "4c", 0.2299, 0.3659, 0.802]], "relaxed_in": "r²SCAN+U (U = 1.7 eV on Mn and 1 eV on V)", "starting_structure": "a calculated one from the Open Quantum Materials Database"}, "values": {"conductivity_W_per_m_K": 1.2, "conductivity_by_axis_W_per_m_K": {"a": 1.1, "b": 1.0, "c": 1.4}, "principal_conductivities_W_per_m_K": [0.99, 1.0, 1.7], "isotopically_pure_conductivity_W_per_m_K": 1.2, "conductivity_in_100_nm_grains_W_per_m_K": 1.2, "conductivity_by_axis_within_one_100_nm_grain_W_per_m_K": {"a": 1.1, "b": 0.97, "c": 1.3}, "frequency_below_which_heat_is_carried_in_100_nm_grains_cm-1": {"50%": 106, "90%": 445}, "percent_of_heat_by_the_lowest_three_branches_in_100_nm_grains": 35, "lattice_thermal_diffusivity_mm2_per_s": 0.5, "isochoric_heat_capacity_MJ_per_m3_K": 2.41, "heat_carriers": {"median_free_path_nm": 1.2, "median_speed_km_per_s": 2.0, "median_lifetime_ps": 0.73, "percent_of_heat_capacity_that_carries_half_the_heat": 6.0}, "frequency_below_which_heat_is_carried_cm-1": {"50%": 94, "90%": 419}, "percent_of_heat_by_frequency_cm-1": {"0 to 100": 51, "100 to 200": 21, "200 to 300": 8, "300 to 400": 9, "400 to 500": 1, "500 to 600": 0, "600 to 700": 2, "700 to 800": 5, "over 800": 2}, "percent_of_heat_by_branch": {"1": 6, "2": 17, "3": 14, "4": 13, "5": 3, "6": 3, "7 to 33": 44}, "modes_that_carry_the_most_heat": [{"branch": 1, "at": "q = (0, 0, 1/11)", "equivalent_wavevectors": 2, "frequency_cm-1": 16, "speed_km_per_s": 3.6, "lifetime_ps": 16, "percent_of_heat": 3.4}, {"branch": 2, "at": "q = (1/7, 1/5, 0)", "equivalent_wavevectors": 4, "frequency_cm-1": 24, "speed_km_per_s": 2.7, "lifetime_ps": 11, "percent_of_heat": 2.9}, {"branch": 4, "at": "q = (0, 1/5, 1/11)", "equivalent_wavevectors": 4, "frequency_cm-1": 60, "speed_km_per_s": 4.8, "lifetime_ps": 2.4, "percent_of_heat": 2.0}, {"branch": 2, "at": "q = (1/7, 0, −1/11)", "equivalent_wavevectors": 2, "frequency_cm-1": 22, "speed_km_per_s": 2.4, "lifetime_ps": 13, "percent_of_heat": 1.3}, {"branch": 4, "at": "q = (1/7, 1/5, 0)", "equivalent_wavevectors": 4, "frequency_cm-1": 56, "speed_km_per_s": 4.7, "lifetime_ps": 1.7, "percent_of_heat": 1.3}, {"branch": 2, "at": "q = (1/7, 0, 0)", "equivalent_wavevectors": 2, "frequency_cm-1": 20, "speed_km_per_s": 2.5, "lifetime_ps": 11, "percent_of_heat": 1.3}, {"branch": 4, "at": "q = (1/7, 0, 0)", "equivalent_wavevectors": 2, "frequency_cm-1": 40, "speed_km_per_s": 5.6, "lifetime_ps": 2.0, "percent_of_heat": 1.1}, {"branch": 4, "at": "q = (1/7, 1/5, −1/11)", "equivalent_wavevectors": 4, "frequency_cm-1": 60, "speed_km_per_s": 4.7, "lifetime_ps": 1.5, "percent_of_heat": 1.1}], "heat_capacity_weighted_anharmonic_linewidth_percent_of_frequency": 7.6, "cubic_forces_at_classical_thermal_displacements_percent_of_harmonic": 17, "four_phonon_percent_of_heat_carrying_phonons_scattering": 19, "tunnelling_percent_of_conductivity": 42}, "ground_state": {"method": "r²SCAN+U", "program": "dft", "energy_above_hull_meV_per_atom": 10, "magnetic_order": "ferromagnetic"}, "notes_on_the_results": {"notes": ["The direction of the lowest principal value lies 25° from a.", "The conductivity would be 18% higher without four-phonon scattering, and unchanged in the relaxation-time approximation.", "Our own correction for the longest sound waves, which phono3py's mesh samples poorly, gives 4% of the conductivity.", "The grains' walls are taken to scatter every phonon. The conductivity in grains includes 0.51 W/(m K) of tunnelling, which was calculated again with the walls' scattering added to the modes' widths. The values by axis within one grain include tunnelling.", "Tunnelling isn't calculated again for the mean values without four-phonon scattering and with one isotope of each element, but is held at 0.51 W/(m K).", "By the fitted force constants, the lowest optical mode at Γ is 26 cm⁻¹, with 71% of its kinetic energy on Ag, 13% on O and 12% on V; and the lowest mode of the waves that double the cell, at the zone-boundary point q = (1, 0, 0), is 13 cm⁻¹, with 96% of its kinetic energy on Ag. Under 40 cm⁻¹ the fit can be off by tens of cm⁻¹, and can hide a weak instability. A mode can be low because its atoms are heavy, so these shares needn't show which atom is held most loosely.", "At 300 K its phonons are strongly damped. Heat then also shifts their frequencies, which is left out, and can change the value by a third or more.", "In its harmonic spectrum, by frozen waves, a mode at Γ or on the zone's boundary is too soft, beside the calculation's noise, to be sure of its frequency or that it's real."]}, "run_times": {"this_property": ["Drawing of randomly displaced supercells: 2 s on 4 vCPUs (Intel Xeon).", "r²SCAN+U single point, 146 runs (spin-polarised): from 13 s (33 atoms, 12 k-points) to 72 s (55 atoms, 3×3×3 k-mesh) on 16 vCPUs, summing to 63 min.", "PBEsol+U single point, 6 runs (11 atoms, spin-polarised): from 10 s (40 k-points, light settings) to 48 s (288 k-points) on 4 vCPUs (AMD EPYC), summing to 2.3 min.", "PBEsol+U search for the lowest filling of the orbitals, 2 runs (11 atoms, 3×3×3 k-mesh, spin-polarised, light settings): 8 to 40 s each on 4 vCPUs (AMD EPYC).", "PBEsol+U relaxation (11 atoms, 147 k-points, spin-polarised, 6 steps): 18 s on 16 vCPUs (AMD EPYC).", "PBEsol+U single point with band energies, 3 runs (11 atoms, 288 k-points, spin-polarised): from 18 s (bands at 33 k-points) to 26 s (bands at 267 k-points) on 16 vCPUs (AMD EPYC), summing to 64 s.", "PBEsol+U DFPT permittivity and Born charges with their ground state (11 atoms, 288 k-points, further k-points of its own for the field's response, spin-polarised): 90 s on 16 vCPUs (AMD EPYC).", "phono3py and FourPhonon, phonon Boltzmann transport with three-phonon scattering and randomly sampled four-phonon processes, after a fit of force constants to given forces (11 atoms, 770 three-phonon q-points): 6.2 min on 16 vCPUs (Intel Xeon).", "Together these used 19 vCPU-hours."]}}